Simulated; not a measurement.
{"formula": "Ba3CuGa2", "space_group": "C2/c", "property": "relaxed structure and formation energy", "method": {"name": "r²SCAN", "program": "dft", "known_error": "On alloys and other crystals with few anions or none in our tests, it missed measured formation enthalpies by 0.05 eV per atom and volumes by 1.5% on average. Its competing phases and elements may have used any of our builds. Put on one zero, their energies agreed within 0.13 meV per atom in nine of ten, but about one magnetic run in fifty ended in another state."}, "notes": ["A learned potential took the relaxation's first steps, and DFT finished it. No distortion of lower symmetry was looked for, except any that an order of spins or orbitals brings, so the crystal may be unstable against one.", "The hull is built from a list of measured and predicted phases of these elements, in the same method. Most of those were relaxed by a learned potential and then loosely by DFT, which in a few left the potential's cell as it was.", "In our tests the cohesive energies of 22 transition metals missed by 0.4 eV per atom on average, and a compound carries its elements' errors in proportion.", "The states at the Fermi level are averaged over about 0.1 eV.", "A label such as Ba1 counts that element's sites, in the structure's order.", "The formation energy is relative to bcc Ba, fcc Cu and α-Ga.", "Our list of phases has no other structure of this formula, so none was compared."], "structure": {"cell": {"a": 10.624, "b": 10.839, "c": 7.072, "beta": 100.94}, "sites": [["Ba", "4e", 0, 0.0911, 0.25], ["Ba", "8f", 0.1619, 0.3982, 0.0723], ["Cu", "4e", 0, 0.7862, 0.25], ["Ga", "8f", 0.1651, 0.2865, 0.5873]], "relaxed_in": "r²SCAN", "before_relaxation": {"source": "a calculated one from the Alexandria database", "space_group": "C2/c", "cell": {"a": 10.675, "b": 11.137, "c": 7.056, "beta": 101.69}, "sites": [["Ba", "4e", 0, 0.0953, 0.25], ["Ba", "8f", 0.1622, 0.3976, 0.0722], ["Cu", "4e", 0, 0.7912, 0.25], ["Ga", "8f", 0.1653, 0.2913, 0.5872]]}}, "values": {"formation_energy_eV_per_atom": -0.318, "energy_above_hull_meV_per_atom": 27, "cohesive_energy_eV_per_atom": 2.93, "band_gap_eV": 0.0, "states_at_fermi_level_per_eV_per_atom": 0.7, "unenhanced_sommerfeld_coefficient_mJ_per_K2_per_mol_of_atoms": 1.64, "density_g_per_cm3": 5.11, "volume_Å3_per_atom": 33.32, "magnetic_order": "none", "dimensions_of_bonding": 3, "is_polar": false, "nearest_neighbours_Å": {"Cu–Ga": 2.41, "Ba–Cu": 3.27}, "neighbours": {"Ba1": "3 Cu (1 at 3.31 and 2 at 3.78 Å), 4 Ga (2 at 3.42 and 2 at 3.77 Å) and 6 Ba (4 at 4.05 and 2 at 4.14 Å)", "Ba2": "2 Cu at 3.27 and 3.77 Å, 5 Ga at 3.39 to 3.83 Å and 6 Ba at 3.95 to 4.17 Å", "Cu": "2 Ga at 2.41 Å (142° apart) and 7 Ba (3 at 3.27 to 3.31 and 4 at 3.77 to 3.78 Å)", "Ga": "1 Cu at 2.41 Å, 1 Ga at 2.50 Å (Cu–Ga–Ga 142°) and 7 Ba at 3.39 to 3.83 Å"}, "lowest_mixture_of_other_formulas": [{"formula": "Ba8Ga7", "space_group": "P2_13", "share_of_atoms": 0.625, "formation_energy_eV_per_atom": -0.468, "structure_is_from": "the Materials Project"}, {"formula": "BaCu", "space_group": "P6_3/mmc", "share_of_atoms": 0.25, "formation_energy_eV_per_atom": -0.039, "structure_is_from": "the Materials Project"}, {"formula": "BaCuGa", "space_group": "P2_13", "share_of_atoms": 0.125, "formation_energy_eV_per_atom": -0.341, "structure_is_from": "Alexandria"}], "energy_above_that_mixture_meV_per_atom": 27}, "notes_on_the_results": {"notes": ["The relaxed crystal is itself among the listed phases, one from Alexandria.", "No lower state came from starting with parallel or opposed spins."]}, "run_times": {"relaxation_and_ground_state": ["The learned potential PET-MAD, first guess at the structure, which DFT may not use (12 atoms): 13 s on 4 vCPUs (AMD EPYC).", "r²SCAN single point, 2 runs (12 atoms): 16 s (80 k-points, light settings) and 40 s (30 k-points, spin-polarised) on 4 vCPUs (AMD EPYC).", "r²SCAN single point, 8 runs: from 13 s to 35 s (both of those: 12 atoms, 80 k-points, spin-polarised, light settings) on 16 vCPUs (AMD EPYC), summing to 3.0 min.", "r²SCAN relaxation (12 atoms, 120 k-points, 5 steps): 17 s on 16 vCPUs (AMD EPYC).", "r²SCAN single point with band energies (12 atoms, 120 k-points, bands at 189 k-points): 26 s on 16 vCPUs (AMD EPYC).", "Together these used 64 vCPU-minutes."]}}